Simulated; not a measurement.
{"formula": "AgPb3Br6Cl2", "space_group": "C2/m", "property": "relaxed structure and formation energy", "method": {"name": "r²SCAN+rVV10", "program": "dft"}, "notes": ["A learned potential took the relaxation's first steps, and DFT finished it. No distortion of lower symmetry was looked for, except any that an order of spins or orbitals brings, so the crystal may be unstable against one.", "The hull is built from a list of measured and predicted phases of these elements, in the same method. Most of those were relaxed by a learned potential and then loosely by DFT, which in a few left the potential's cell as it was.", "In our tests the cohesive energies of 22 transition metals missed by 0.4 eV per atom on average, and a compound carries its elements' errors in proportion.", "Without spin–orbit coupling, which lowers free atoms of Tl, Pb, Bi and Po, the cohesive energy is too high.", "The states at the Fermi level are averaged over about 0.1 eV.", "A label such as Pb1 counts that element's sites, in the structure's order.", "The formation energy is relative to fcc Ag, fcc Pb, solid Br₂ and Cl₂ molecules.", "Our list of phases has no other structure of this formula, so none was compared.", "Without a U, r²SCAN+rVV10 can turn an insulating oxide or halide with moments into a metal.", "r²SCAN+rVV10 can give a metal moments that are too large, or that the real one lacks, and can choose the wrong order."], "caution": "Some of these results are doubtful; see the notes after them.", "structure": {"cell": {"a": 14.326, "b": 8.513, "c": 6.432, "beta": 92.23}, "sites": [["Ag", "2a", 0, 0, 0], ["Pb", "2d", 0, 0.5, 0.5], ["Pb", "4e", 0.25, 0.25, 0], ["Br", "4i", 0.1437, 0, 0.7522], ["Br", "8j", 0.0797, 0.2415, 0.2532], ["Cl", "4i", 0.3255, 0, 0.2609]], "relaxed_in": "r²SCAN+rVV10", "before_relaxation": {"source": "a calculated one from the Alexandria database", "space_group": "C2/m", "cell": {"a": 14.532, "b": 8.686, "c": 6.613, "beta": 92.16}, "sites": [["Ag", "2a", 0, 0, 0], ["Pb", "2d", 0, 0.5, 0.5], ["Pb", "4e", 0.25, 0.25, 0], ["Br", "4i", 0.1429, 0, 0.7649], ["Br", "8j", 0.0808, 0.2462, 0.2537], ["Cl", "4i", 0.3295, 0, 0.2484]]}}, "values": {"formation_energy_eV_per_atom": -0.892, "energy_above_hull_meV_per_atom": 88, "cohesive_energy_eV_per_atom": 2.89, "band_gap_eV": 0.0, "states_at_fermi_level_per_eV_per_atom": 0.35, "unenhanced_sommerfeld_coefficient_mJ_per_K2_per_mol_of_atoms": 0.83, "density_g_per_cm3": 5.42, "volume_Å3_per_atom": 32.66, "magnetic_order": "ferromagnetic", "kind_of_order_is_decided_in_this_method": false, "net_moment_μB_per_formula_unit": 0.97, "formation_energy_with_spin_orbit_eV_per_atom": -0.821, "band_gap_with_spin_orbit_eV": 0.0, "states_at_fermi_level_with_spin_orbit_per_eV_per_atom": 0.41, "dimensions_of_bonding": 3, "is_polar": false, "nearest_neighbours_Å": {"Ag–Br": 2.65, "Pb–Cl": 2.88}, "neighbours": {"Ag": "6 Br (2 at 2.65 and 4 at 2.83 Å) [AgBr₆ octahedron]", "Pb1": "2 Cl at 2.88 Å and 4 Br at 2.97 Å [PbCl₂Br₄ octahedron, angles 84 to 96°]", "Pb2": "2 Cl at 2.89 Å and 4 Br (2 at 2.99 and 2 at 3.03 Å) [PbCl₂Br₄ octahedron, angles 82 to 98°]", "Br1": "1 Ag at 2.65 Å and 2 Pb at 3.03 Å", "Br2": "1 Ag at 2.83 Å and 2 Pb at 2.97 and 2.99 Å", "Cl": "3 Pb (1 at 2.88 and 2 at 2.89 Å)"}, "lowest_mixture_of_other_formulas": [{"formula": "PbBrCl", "space_group": "Pnma", "share_of_atoms": 0.5, "formation_energy_eV_per_atom": -1.278, "structure_is_from": "the Materials Project"}, {"formula": "PbBr2", "space_group": "Pnma", "share_of_atoms": 0.25, "formation_energy_eV_per_atom": -1.055, "structure_is_from": "the Materials Project"}, {"formula": "Ag3Br4", "space_group": "C2/m", "share_of_atoms": 0.194, "formation_energy_eV_per_atom": -0.397, "structure_is_by_analogy": true}, {"formula": "Br2", "share_of_atoms": 0.056}], "energy_above_that_mixture_meV_per_atom": 88}, "notes_on_the_results": {"notes": ["The values with spin–orbit coupling rest on a further run, with no atom moved and the spins started along c. All the others leave it out. In our tests on four compounds of Pb, formation energies lay 0.12 eV per atom below measured enthalpies on average without the coupling, and 0.03 below with it. The coupling's change in the states at the Fermi level is only rough, above all near a band's edge, since its tetrahedra aren't corrected for the bands' curvature.", "Through its 6 Br, Ag shares edges with 4 Pb, and corners with 4 Pb. Through its 4 Br and 2 Cl, Pb1 shares corners with 4 Ag and 8 Pb (Pb–Cl/Br–Pb 127 to 128°). Through its 4 Br and 2 Cl, Pb2 shares edges with 2 Ag and 2 Pb, and corners with 4 Pb (Pb–Cl/Br–Pb 127 to 128°).", "The magnetic order is undecided, since the lowest states are too close to rank with confidence.", "Its Fermi level lies about 0.4 eV below a gap of about 2.8 eV, with 1 hole between them for every 12 atoms."], "on_the_method": {"known_error": "On compounds with a large volume per atom in our tests, it missed measured formation enthalpies by 0.06 eV per atom and volumes by 1.7% on average. Its competing phases and elements may have used any of our builds. Put on one zero, their energies agreed within 0.13 meV per atom in nine of ten, but about one magnetic run in fifty ended in another state."}}, "run_times": {"relaxation_and_ground_state": ["The learned potential PET-MAD, first guess at the structure, which DFT may not use (12 atoms): 23 s on 4 vCPUs (Intel Xeon).", "r²SCAN+rVV10 single point, 2 runs (12 atoms): 11 s (72 k-points, light settings) and 14 s (24 k-points, spin-polarised) on 4 vCPUs (Intel Xeon).", "r²SCAN+rVV10 single point, 14 runs (spin-polarised): from 7 s (12 atoms, 72 k-points, light settings) to 99 s (12 atoms, 240 k-points) on 16 vCPUs (Intel Xeon), summing to 5.7 min.", "r²SCAN+rVV10 relaxation (12 atoms, 105 k-points, spin-polarised, 6 steps): 26 s on 16 vCPUs (Intel Xeon).", "r²SCAN+rVV10 single point with band energies, 3 runs (12 atoms, 240 k-points, spin-polarised): from 23 s (bands at 28 k-points) to 39 s (bands at 179 k-points) on 16 vCPUs (Intel Xeon), summing to 93 s.", "r²SCAN+rVV10 single point with density of states (12 atoms, 50 k-points, 400-point k-mesh for the density of states, spin-polarised): 11 s on 16 vCPUs (AMD EPYC).", "r²SCAN+rVV10+SOC single point with density of states (12 atoms, 50 k-points, 400-point k-mesh for the density of states): 85 s on 16 vCPUs (Intel Xeon).", "Together these used 2.5 vCPU-hours."]}}